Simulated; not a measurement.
{"formula": "AgSnO(PO4)", "space_group": "C2/c", "property": "point defect", "of": {"defect": "interstitial O"}, "method": {"name": "HSE06 supercell at one k-point, with the atoms held where r²SCAN left them after a search in PBEsol, and corrected for its size, with a higher spin's energy counted from its closed shell's by a second code", "program": "VASP 6.6.1, with our DFT code for the band gap and the permittivities, our DFT code for the energy of a higher spin against its closed shell, and pydefect 0.10.1 for the correction", "known_error": "This sort of defect wasn't checked systematically, but donors' levels deeper than 0.1 eV were 0.3 eV from measured ones on average, and anion vacancies' 0.5 eV. None of those checks against measurement had a state whose energy was counted from its closed shell's by a second code, as one is here."}, "notes": ["Charges from 0 to −2 were calculated, in a supercell of 80 atoms whose images lie 10.3 Å apart. There, at one mean-value k-point, away from Γ, VASP relaxed nine defect structures with PBEsol, and then, with r²SCAN, the best at each charge that the defect held. A relaxation stops, often at its first step in the second functional, once it is predicted to gain under 4 meV more in the first or 8 meV in the second, and that gain is counted. One that runs out of steps may have up to 50 meV left. The size correction (after Kumagai and Oba) uses a static permittivity of 8.1 to 11.5 by axis.", "The remaining notes are on the crystal's structure and ground state.", "r²SCAN puts Cu's and Ag's filled d levels too high, so such a compound's gap is typically 0.8 to 1.5 eV too narrow, and can close."], "caution": "Some of these results are doubtful; see the notes after them.", "structure": {"cell": {"a": 6.944, "b": 8.795, "c": 7.253, "beta": 116.1}, "sites": [["Ag", "4e", 0, 0.3363, 0.25], ["Sn", "4a", 0, 0, 0], ["P", "4e", 0, 0.6818, 0.25], ["O", "4e", 0, 0.0827, 0.25], ["O", "8f", 0.0905, 0.2173, 0.6317], ["O", "8f", 0.1779, 0.4233, 0.9006]], "relaxed_in": "r²SCAN", "starting_structure": "a calculated one from the Alexandria database"}, "values": {"host_band_gap_eV": 3.19, "stable_charges": [0, -1, -2], "further_charges_may_be_stable": true, "transition_levels": [{"charges": "0/-1", "above_valence_band_eV": 0.69, "below_conduction_band_eV": 2.51}, {"charges": "-1/-2", "above_valence_band_eV": 2.01, "below_conduction_band_eV": 1.19}]}, "ground_state": {"method": "r²SCAN", "program": "our DFT code", "energy_above_hull_meV_per_atom": 30, "magnetic_order": "none"}, "notes_on_the_results": {"notes": ["VASP then ran HSE06 on three of the defect's structures and on the perfect cell, with the atoms held. Those are the states that were stable in r²SCAN or might become so, and the hybrid hasn't tested any other charge. The valence-band top is the perfect cell's highest level, moved by r²SCAN's step from its k-point to the true top, and the gap of 3.2 eV is HSE06's by our DFT code. These values leave out spin–orbit coupling, which narrows the ground state's gap by 0.06 eV.", "As the Fermi level rises through the gap, the defect's charge goes from 0 to −1, then −2. (0/−1) lies 0.69 eV above the valence-band top and 2.51 eV below the conduction-band bottom. (−1/−2) lies 2.01 eV above the valence-band top and 1.19 eV below the conduction-band bottom. No positive state was found to be stable in the gap.", "At a charge of −2, it has 1 P at 1.74 Å, 1 Sn at 2.03 Å and 1 Ag at 2.21 Å, and one O atom has moved 0.9 Å away from it. At a charge of −1, with one unpaired electron and 76% of the atoms' spin on two O, it has 1 P at 1.76 Å, 1 Sn at 2.05 Å, 1 O at 2.09 Å and 1 Ag at 2.20 Å, and one O atom has moved 1.2 Å away from it. At a charge of 0, with two unpaired electrons and 47% of the atoms' spin on one O, it has 1 P at 1.85 Å, 1 O at 2.02 Å and 2 Ag at 2.09 to 2.24 Å.", "Where a closed shell's last filled and first empty orbitals lay close in energy and were at least partly localised, our DFT code relaxed it in r²SCAN both without spin and as a triplet. For the charge of 0, where they lay 0.31 eV apart, the triplet was then relaxed in VASP too, and there it lies 0.02 eV higher than the closed shell. So the spin at 0 is unsure in r²SCAN. Our DFT code then ran HSE06 on both spins, each held at its own structure in r²SCAN. The higher spin's energy is VASP's for the closed shell plus our DFT code's difference, and its atoms' spins are our DFT code's, by Hirshfeld's partition. In HSE06 the triplet at 0 is 0.33 eV lower than the closed shell, and takes its place. No state with opposed spins and no net moment was sought.", "No run was made at a positive charge, since the search stops where PBEsol shows no level of the defect's own for more holes, so such a state isn't ruled out.", "Each charge's spin was chosen at a k-point that splits degenerate levels, and in PBEsol unless another came close there or a triplet was run as above, so a higher one may be the true one. Only its likeliest places were calculated, so a lower one may have been missed. Only the nearest neighbours are listed, so longer bonds may be left out.", "HSE06 often makes so wide a gap too narrow, by a few tenths of an eV or, in the widest, by over 2 eV, so levels may lie further from one edge or both than is given, and one just inside the true gap may be missed."]}, "run_times": {"this_property": ["Our DFT code, r²SCAN single point (16 atoms, 48 k-points): 16 s on 4 vCPUs (Intel Xeon).", "Our DFT code, HSE06 single point with band energies (16 atoms, 48 k-points, bands at 2 k-points): 29 s on 16 vCPUs (AMD EPYC).", "Our DFT code, r²SCAN single point with band energies (16 atoms, 100 k-points, bands at 4 k-points): 20 s on 4 vCPUs (Intel Xeon).", "Our DFT code, r²SCAN DFPT Γ-point phonons, permittivity and Born charges with their ground state (16 atoms, 84 k-points, further k-points of its own for the field's response): 1.9 min on 16 vCPUs (Intel Xeon).", "pydefect, finite-size charge corrections, 8 runs: 2 to 3 s each on 4 vCPUs, summing to 19 s.", "Our DFT code, r²SCAN relaxation of a supercell's atoms, to compare its spins, 2 runs (81 atoms, 1 k-point): 4.5 min (6 steps) and 20 min (spin-polarised, 16 steps) on 4 vCPUs (Intel Xeon).", "Our DFT code, HSE06 single point of a supercell, to compare its spins, 2 runs (81 atoms, 1 k-point): 7.4 min and 12 min (spin-polarised) on 4 vCPUs (Intel Xeon).", "Its runs, timed or not, include those on the perfect crystal, and the semilocal search for the defect's structures."]}}